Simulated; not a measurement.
{"formula": "Mg3Pd2", "space_group": "R-3", "property": "Bader charges", "method": {"name": "r²SCAN, with Bader's analysis of the density", "program": "our DFT code", "known_error": "In our tests on over 100 crystals, our DFT code's and VASP's mean charges of an element differed by 0.01 e in the median, and by about 0.3 e at most, in perchlorates, where our DFT code's match a calculation with all the electrons."}, "notes": ["Sites are numbered by element in the order of the structure's list, and are given only where an element's atoms differ by 0.05 e or more.", "A Bader charge is not an oxidation state: in a salt it's usually smaller, and in an alloy it also counts how the atoms share the space.", "Our own script averages the atoms' charges, and gives any maximum of the density on a bond between two like atoms of a non-metal or metalloid to those atoms.", "Electrons between the atoms, as in an electride, count as an atom's unless the density has a maximum there."], "structure": {"cell": {"a": 7.908, "c": 14.913}, "sites": [["Mg", "3a", 0, 0, 0], ["Mg", "6c", 0, 0, 0.2084], ["Mg", "18f", 0.0114, 0.252, 0.4107], ["Pd", "18f", 0.0323, 0.4101, 0.5741]], "relaxed_in": "r²SCAN", "starting_structure": "a calculated one from the Alexandria database"}, "values": {"mean_charges_e": {"Mg": 1.5, "Pd": -2.26}, "charges_of_unlike_sites_e": {"Mg1": 1.54, "Mg2": 1.54, "Mg3": 1.49}, "mean_basin_volumes_Å3": {"Mg": 7.0, "Pd": 34.4}}, "ground_state": {"method": "r²SCAN", "program": "our DFT code", "energy_above_hull_meV_per_atom": 74, "magnetic_order": "none"}, "run_times": {"this_property": ["Our DFT code, r²SCAN single point with Bader charges (15 atoms, 400 k-points): 11 s on 16 vCPUs (AMD EPYC)."]}}